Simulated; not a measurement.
{"formula": "Li2CeMgSe4", "space_group": "P2/m", "property": "Bader charges", "method": {"name": "r²SCAN, with Bader's analysis of the density", "program": "our DFT code", "known_error": "In our tests on over 100 crystals, our DFT code's and VASP's mean charges of an element differed by 0.01 e in the median, and by about 0.3 e at most, in perchlorates, where our DFT code's match a calculation with all the electrons."}, "notes": ["Sites are numbered by element in the order of the structure's list, and are given only where an element's atoms differ by 0.05 e or more.", "A Bader charge is not an oxidation state: in a salt it's usually smaller, and in an alloy it also counts how the atoms share the space.", "Our own script averages the atoms' charges, and gives any maximum of the density on a bond between two like atoms of a non-metal or metalloid to those atoms.", "The remaining notes are on the crystal's structure and ground state.", "r²SCAN leaves the 4f electron of trivalent Ce at the Fermi level, which can make an insulator a metal. A partly filled 4f shell has several states in r²SCAN, and a calculation can end in one that is up to 0.1 eV per atom above the lowest."], "caution": "The crystal's structure or ground state is in some doubt; see the notes after the results.", "values": {"mean_charges_e": {"Li": 0.91, "Ce": 1.85, "Mg": 1.68, "Se": -1.34}, "charges_of_unlike_sites_e": {"Se1": -1.28, "Se2": -1.39}, "mean_basin_volumes_Å3": {"Li": 4.0, "Ce": 19.0, "Mg": 6.3, "Se": 36.3}}, "structure": {"cell": {"a": 6.824, "b": 4.065, "c": 6.819, "beta": 109.16}, "sites": [["Li", "1a", 0, 0, 0], ["Li", "1f", 0, 0.5, 0.5], ["Ce", "1e", 0.5, 0.5, 0], ["Mg", "1g", 0.5, 0, 0.5], ["Se", "2m", 0.2457, 0, 0.7454], ["Se", "2n", 0.2578, 0.5, 0.2612]], "relaxed_in": "r²SCAN", "starting_structure": "a calculated one from the Alexandria database"}, "ground_state": {"method": "r²SCAN", "program": "our DFT code", "energy_above_hull_meV_per_atom": 37, "magnetic_order": "none"}, "notes_on_the_results": {"notes": ["The remaining notes are on the crystal's structure and ground state.", "At its size, the gap in r²SCAN is typically 20 to 40% too narrow, by our tests, and can be under half the real one.", "Its Ce comes out tetravalent, with no moment, which is doubtful in a compound without N, O, F or Cl: in our tests Ce was trivalent in all 30 such compounds that had a gap and a measured structure, though most of their formulas ask for that. So the real crystal, if it exists, may have moments on Ce, and then a narrower gap or none, whatever the method's usual error."]}, "run_times": {"this_property": ["Our DFT code, r²SCAN single point with Bader charges (8 atoms, 224 k-points): 44 s on 4 vCPUs (Intel Xeon)."]}}